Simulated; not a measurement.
{"formula": "MgPd9Te2", "space_group": "P4/mmm", "property": "plasma frequency and Fermi velocity", "method": {"name": "r²SCAN", "program": "The DFT code and BoltzTraP2 26.3.1", "known_error": "In our tests on 28 metals, its plasma frequencies missed the measured ones by 13% in the median and were mostly too high, most of all in the magnets Fe and FeSn, at 1.7 and 2.6 times the measured."}, "notes": ["BoltzTraP2 interpolated the bands from 4608 irreducible k-points. The sums over the Fermi surface are at 300 K, without spin–orbit coupling. The plasma frequency is Drude's, unscreened. All electrons are taken to have one mean free path λ, which isn't calculated. Correlations that make electrons heavier are left out."], "structure": {"cell": {"a": 4.031, "c": 11.967}, "sites": [["Mg", "1a", 0, 0, 0], ["Pd", "1c", 0.5, 0.5, 0], ["Pd", "2e", 0, 0.5, 0.5], ["Pd", "2h", 0.5, 0.5, 0.3364], ["Pd", "4i", 0, 0.5, 0.1622], ["Te", "2g", 0, 0, 0.3218]], "relaxed_in": "r²SCAN", "starting_structure": "a calculated one from the Alexandria database"}, "values": {"plasma_frequency_eV": 2.87, "rms_fermi_velocity_1e5_m_per_s": 2.7, "resistivity_times_mean_free_path_1e-16_ohm_m2": 18.7, "lowest_plasma_frequency_eV": 1.66, "highest_plasma_frequency_eV": 3.31, "resistivity_times_mean_free_path_along_best_axis_1e-16_ohm_m2": 14.1, "resistivity_times_mean_free_path_along_worst_axis_1e-16_ohm_m2": 54.5}, "ground_state": {"method": "r²SCAN", "program": "dft", "energy_above_hull_meV_per_atom": 88, "magnetic_order": "none"}, "notes_on_the_results": {"notes": ["The plasma frequency is 3.31 eV in the ab plane and 1.66 along c, with a root mean square of 2.87. On their own k-mesh, these sums have 0.70 states per eV and atom at the Fermi level.", "The resistivity times λ is 14.1 × 10⁻¹⁶ Ω m² in the ab plane and 54.5 along c, with a harmonic mean of 18.7."]}, "run_times": {"this_property": ["r²SCAN single point with band energies (12 atoms, 256 k-points, bands at 50 k-points): 29 s on 4 vCPUs (Intel Xeon).", "r²SCAN single point with band energies, 17 runs (12 atoms, 256 k-points): from 10 s (bands at 115 k-points) to 44 s (bands at 768 k-points) on 16 vCPUs, summing to 8.3 min.", "BoltzTraP2, band interpolation and Boltzmann transport, 5 runs (12 atoms, 9 bands): from 4 s (50 irreducible k-points) to 20 s (1,734 irreducible k-points) on 4 vCPUs (AMD EPYC), summing to 43 s.", "BoltzTraP2, band interpolation and Boltzmann transport (12 atoms, 9 bands, 4,608 irreducible k-points): 97 s on 32 vCPUs (AMD EPYC).", "Together these used 3.2 vCPU-hours."]}}